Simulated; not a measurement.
{"material": "P4₂/mnm IrO₂(110) on Pnnm CuSe₂(101)", "family": "joints between two conductors", "design": {"substrate": "CuSe2", "film": "IrO2", "fit": 1}, "method": "One abrupt interface between two stoichiometric slabs in vacuum, at 0 K, with the film strained to the substrate. Indices are on the axes of each space group's standard setting. Each crystal was relaxed beforehand in r²SCAN+rVV10 in VASP. The learned potential PET-MAD ranked its faces and endings, and with D3 chose the arrangement, and but for magnetic metals and some other magnets set the film's thinning and inner displacements and each slab's far face, which DFT holds as they are. r²SCAN+rVV10 in our DFT code (PAW, 480 eV, dipole correction) relaxed up to 6 Å on each side of the interface, and the same atoms of each slab alone, for up to three pairs of endings. The values are those of the pair with the highest work of separation less the cost of its two cuts, which is the potential's less what the bare slabs gain in DFT.", "check_against_measurements": {"summary": "The works were compared with published values for 30 pairs. The 6 pairs of solid elements, whose values rest on estimated surface energies, were 0.27 J/m² off (root mean square), but the 24 of a metal on a carbide, nitride or boride, mostly measured as liquid drops and then raised by 28% (the median by which the solid metals' calculated surface energies exceed their liquids' measured surface tensions), were 1.3 J/m² too high on average, and their differences hardly beat predicting none (1.15 against 1.26 J/m²). The work functions of 41 faces, nearly all of elements, were 0.31 eV off, and 0.11 eV too low on average. Works between other compounds, and the distance, are unchecked. About a fifth of the library was added after this comparison: most of its magnets, ordered alloys and semimetals, every crystal of over 24 atoms, and those with Pr, Nd or a noble gas.", "properties": {"work of separation": {"bar": "missed, with an error in a change of 1.18 J/m², against a bar of 0.45 and 1.44 for predicting no change", "least_change_taken_as_resolved": "1.45 J/m²"}, "contact potential": {"bar": "missed, with an error in a change of 0.41 eV, against a bar of 0.30 and 0.82 for predicting no change", "least_change_taken_as_resolved": "0.45 eV"}}}, "warnings": ["Nothing tests how far the two crystals would react in time, or whether this interface could be grown. Other faces, endings or oxygen contents can give very different values."], "substrate": {"formula": "CuSe2", "space_group": "Pnnm", "lattice_lengths_A": [5.006, 6.195, 3.737], "face": "(101)", "cells_in_the_ending": 1, "outer_planes_before_relaxing": "Se₂, Cu₂ at 0.6 Å, Se₂ at 1.1 Å, Se₂ at 3.0 Å", "on_the_relaxed_bare_face": "each element's outermost atom lies at a depth of 0.0 Å for Se and 0.8 Å for Cu", "bare_work_function_eV": 5.21}, "film": {"formula": "IrO2", "space_group": "P4_2/mnm", "lattice_lengths_A": [4.47, 4.47, 3.159], "face": "(110)", "cells_in_the_ending": 1, "outer_planes_before_relaxing": "O, Ir₂O₂ at 1.2 Å, O at 2.4 Å", "on_the_relaxed_bare_face": "each element's outermost atom lies at a depth of 0.0 Å for O and 1.2 Å for Ir", "note": "The lattice lengths are the unstrained crystal's, and the bare levels the strained film's.", "bare_work_function_eV": 6.01}, "fit": "2 cells of IrO₂(110) on 1 of CuSe₂(101), with [001] along [010], in 38.7 Å² and 72 atoms; the film is strained by −1.2% and −1.9% in the plane and +0.9% along its normal", "values": {"work_of_separation_J_per_m2": 1.22, "shortest_distance_across_A": 1.85, "contact_potential_eV": 0.8}, "standard_errors": {}, "definitions": {"work_of_separation_J_per_m2": "The energy to part the interface into two relaxed slabs, with the film still strained.", "shortest_distance_across_A": "The shortest distance between an atom of the substrate and one of the film.", "contact_potential_eV": "The film's work function less the substrate's, on the bare faces that join."}, "search": ["the learned potential PET-MAD, with D3's dispersion, relaxed 32 placings, and has a work of separation of 1.19 J/m² for this one", "CuSe₂ ends, before relaxing and in one cell of its face, in Se₂, Cu₂ at 0.6 Å, Se₂ at 1.1 Å, Se₂ at 3.0 Å", "IrO₂ ends, before relaxing and in one cell of its face, in O, Ir₂O₂ at 1.2 Å, O at 2.4 Å"], "other_endings": [], "bonding": "shortest distance across 1.85 Å (O–Se, the film's atom first); contacts within 1.17 times their covalent radii and 0.7 Å of both atoms' shortest: O–Se 2.6 per nm² at 1.85 Å, O–Cu 2.6 per nm² at 1.97 Å, Ir–Se 2.6 per nm² at 2.45 Å, Ir–Cu 2.6 per nm² at 2.71 Å", "structure": {"cell_A": [[6.195, 0.0, 0.0], [0.0, 6.247, 0.0], [0.0, 0.0, 38.4]], "symbols": "Se Se Cu Cu Se Se Se Se Cu Cu Se Se Se Se Cu Cu Se Se Se Se Cu Cu Se Se O Ir Ir O O O O Ir Ir O O O O Ir Ir O O O O Ir Ir O O O O Ir Ir O O O O Ir Ir O O O O Ir Ir O O O O Ir Ir O O O", "substrate_atoms": 24, "positions_from_the_learned_potential_A": [[2.35, 5.9, 7.44], [0.74, 2.77, 7.44], [0.12, 0.47, 8.21], [2.97, 3.6, 8.22], [3.84, 1.19, 8.45], [5.45, 4.31, 8.44], [2.35, 3.69, 10.58], [0.75, 0.56, 10.58], [6.15, 4.45, 10.98], [3.14, 1.33, 10.98], [3.83, 5.2, 11.6], [5.47, 2.07, 11.6], [2.39, 1.47, 13.49], [0.71, 4.59, 13.43], [0.02, 2.22, 14.04], [3.08, 5.31, 14.03], [3.86, 2.92, 14.61], [5.49, 6.05, 14.6], [2.3, 5.37, 16.42], [0.79, 2.4, 16.46], [6.17, 0.0, 16.99], [3.24, 3.28, 17.27], [3.67, 0.87, 17.23], [5.64, 3.81, 17.74], [0.09, 3.5, 30.96], [0.09, 0.37, 29.7], [1.64, 3.5, 29.79], [1.64, 1.57, 29.83], [1.64, 5.42, 29.82], [0.09, 3.49, 28.52], [0.09, 0.34, 27.78], [0.1, 3.48, 26.57], [1.64, 0.35, 26.56], [1.64, 4.68, 26.57], [1.64, 2.27, 26.57], [0.09, 0.36, 25.32], [0.09, 3.48, 24.6], [0.1, 0.36, 23.37], [1.64, 3.48, 23.36], [1.64, 1.57, 23.38], [1.64, 5.4, 23.37], [0.11, 3.46, 22.1], [0.1, 0.39, 21.43], [0.03, 3.51, 20.09], [1.61, 0.39, 20.15], [1.61, 4.71, 20.06], [1.61, 2.31, 20.02], [0.06, 0.38, 18.93], [3.19, 3.5, 30.96], [3.19, 0.37, 29.7], [4.74, 3.5, 29.79], [4.74, 1.57, 29.83], [4.74, 5.42, 29.82], [3.19, 3.49, 28.52], [3.19, 0.34, 27.78], [3.19, 3.48, 26.57], [4.74, 0.35, 26.56], [4.74, 4.68, 26.57], [4.74, 2.27, 26.57], [3.19, 0.36, 25.32], [3.19, 3.48, 24.6], [3.19, 0.36, 23.37], [4.75, 3.48, 23.35], [4.74, 1.56, 23.36], [4.74, 5.4, 23.35], [3.18, 3.47, 22.13], [3.16, 0.39, 21.42], [3.14, 3.5, 20.11], [4.75, 0.39, 20.22], [4.68, 4.72, 20.2], [4.69, 2.3, 20.15], [3.24, 0.31, 18.93]], "relaxed_positions_A": [[2.35, 5.9, 7.44], [0.74, 2.77, 7.44], [0.12, 0.47, 8.21], [2.97, 3.6, 8.22], [3.84, 1.19, 8.45], [5.45, 4.31, 8.44], [2.35, 3.69, 10.58], [0.75, 0.56, 10.58], [6.15, 4.45, 10.98], [3.14, 1.33, 10.98], [3.83, 5.2, 11.6], [5.47, 2.07, 11.6], [2.41, 1.46, 13.5], [0.72, 4.58, 13.44], [0.02, 2.22, 14.05], [3.13, 5.31, 14.03], [3.87, 2.9, 14.62], [5.52, 6.07, 14.59], [2.33, 5.38, 16.4], [0.82, 2.43, 16.47], [6.19, 0.0, 17.01], [3.17, 3.3, 17.39], [3.66, 0.92, 17.26], [5.62, 3.84, 17.72], [0.08, 3.51, 30.96], [0.08, 0.39, 29.7], [1.63, 3.51, 29.79], [1.63, 1.58, 29.83], [1.63, 5.44, 29.81], [0.08, 3.5, 28.52], [0.08, 0.35, 27.78], [0.08, 3.49, 26.56], [1.63, 0.37, 26.56], [1.63, 4.7, 26.56], [1.63, 2.28, 26.57], [0.08, 0.37, 25.32], [0.08, 3.5, 24.6], [0.08, 0.37, 23.37], [1.63, 3.5, 23.35], [1.63, 1.58, 23.37], [1.63, 5.42, 23.36], [0.1, 3.48, 22.1], [0.09, 0.39, 21.42], [0.01, 3.52, 20.08], [1.59, 0.39, 20.15], [1.59, 4.72, 20.06], [1.59, 2.31, 20.02], [0.04, 0.4, 18.94], [3.18, 3.51, 30.96], [3.18, 0.39, 29.7], [4.73, 3.51, 29.79], [4.73, 1.58, 29.83], [4.73, 5.44, 29.81], [3.18, 3.5, 28.52], [3.18, 0.35, 27.78], [3.18, 3.49, 26.56], [4.73, 0.37, 26.56], [4.73, 4.7, 26.56], [4.73, 2.28, 26.57], [3.18, 0.37, 25.32], [3.18, 3.5, 24.6], [3.18, 0.37, 23.36], [4.73, 3.5, 23.35], [4.73, 1.58, 23.36], [4.73, 5.42, 23.35], [3.17, 3.51, 22.13], [3.15, 0.4, 21.42], [3.12, 3.5, 20.09], [4.73, 0.39, 20.23], [4.67, 4.72, 20.21], [4.68, 2.3, 20.16], [3.22, 0.28, 18.94]], "largest_force_eV_per_A": 0.017}, "run_times": ["structure search with the learned potential PET-MAD and D3 (72 atoms): 193 s on 16 vCPUs (AMD EPYC).", "r²SCAN+rVV10 relaxation of a slab in our DFT code, 3 runs (24 to 72 atoms): 62 to 692 s each on 16 vCPUs (AMD EPYC, Intel Xeon).", "r²SCAN+rVV10 single point of a slab in our DFT code, 3 runs (24 to 72 atoms): 28 to 284 s each on 16 vCPUs (AMD EPYC, Intel Xeon)."]}